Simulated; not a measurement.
{"formula": "Ag6Zn3Ga2", "space_group": "P-1", "property": "orbital make-up of the electronic states", "method": {"name": "r²SCAN, with Löwdin's projections of the states", "program": "our DFT code", "known_error": "In our tests on 61 crystals, our DFT code and VASP agreed within 0.05 eV on a centre and 1 point on a share nine times in ten, but another choice of orbitals often changes a share by 10 to 60% of itself, and typically moves a centre by 0.1 eV, or by 0.3 for an early metal's d and 0.7 for a metal's p."}, "notes": ["Our DFT code projects the states on free atoms' orbitals, made orthogonal by Löwdin's method, and our own script averages over energy, so counts and shares are approximate.", "A shell's centre is the mean energy of the middle 80% of its filled states, over all its element's atoms, and its marks are the means around their 10% and 90% points. Its count includes its share of the bonds, so a formally empty shell has one too.", "In our tests against measurement (in arXiv:1505.05245 and arXiv:2007.11150), r²SCAN put the d states of Zn and Cd 1.6 to 3.2 eV too high.", "Energies are from the Fermi level, and states are counted down to −12 eV, or −17 for Zn 3d, Ga 4s and Ga 4p. A shell may have gaps between its marks, so its centre is a mean and needn't be a level. Weight in a distant band can pull a mark far out, and the centre too.", "Densities of states are of both spins, and are converged to about 5%, except beside narrow peaks and in dips. Those at the Fermi level are averaged over about 0.1 eV, so beside a steep edge they take in its tail."], "caution": "Some of these results are doubtful; see the notes after them.", "structure": {"cell": {"a": 4.962, "b": 5.3, "c": 7.673, "alpha": 89.66, "beta": 93.48, "gamma": 116.42}, "sites": [["Ag", "2i", 0.1982, 0.1885, 0.6363], ["Ag", "2i", 0.2306, 0.3606, 0.2754], ["Ag", "2i", 0.2797, 0.5976, 0.9213], ["Zn", "1a", 0, 0, 0], ["Zn", "2i", 0.2733, 0.7171, 0.5517], ["Ga", "2i", 0.3372, 0.8971, 0.2193]], "relaxed_in": "r²SCAN", "starting_structure": "a calculated one from the Alexandria database"}, "values": {"filled_shells": {"Ag 4d": {"electrons_per_atom": 9.8, "centre_eV": -5.24, "lower_mark_eV": -6.5, "upper_mark_eV": -4.0}, "Zn 3d": {"electrons_per_atom": 10.0, "centre_eV": -7.84, "lower_mark_eV": -8.1, "upper_mark_eV": -7.2}, "Ga 4s": {"electrons_per_atom": 1.5, "centre_eV": -6.83, "lower_mark_eV": -9.4, "upper_mark_eV": -1.8}, "Ga 4p": {"electrons_per_atom": 3.1, "centre_eV": -3.44, "lower_mark_eV": -7.2, "upper_mark_eV": -0.6}}, "states_at_the_fermi_level_per_eV_per_atom": 0.25, "mean_states_per_eV_per_atom_in_ranges_from_the_fermi_level": {"−1.5 to 0 eV": 0.27, "−0.3 to 0 eV": 0.25, "0 to 0.3 eV": 0.23, "0 to 1.5 eV": 0.24}, "shares_at_the_fermi_level_percent": {"Ga 4p": 30, "Ag 4d": 10, "Ga 4s": 6, "Zn 3d": 1, "the rest": 54}, "states_at_the_fermi_level_per_eV_per_atom_of_its_element": {"Ag 4d": 0.044, "Zn 3d": 0.006, "Ga 4s": 0.076, "Ga 4p": 0.42}}, "ground_state": {"method": "r²SCAN", "program": "our DFT code", "energy_above_hull_meV_per_atom": 39, "magnetic_order": "none"}, "notes_on_the_results": {"notes": ["Within 1.5 eV of the Fermi level the density of states, per eV and atom and averaged over about 0.1 eV, is highest (0.30) at −0.85 eV. Within 1.5 eV of the Fermi level it is lowest (0.19) at +0.35 eV.", "The rest of the states lies in shells that aren't named, such as most elements' outer s, or in no orbital, as between the atoms. At the Fermi level it is so large that the named shells are a poor description. Most metals' empty p shells aren't projected on, so their neighbours' counts and shares take in part of that weight."]}, "run_times": {"this_property": ["Our DFT code, r²SCAN single point with density of states (11 atoms, 320 k-points, 1,890-point k-mesh for the density of states): 1.8 min on 16 vCPUs (Intel Xeon)."]}}